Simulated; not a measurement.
{"formula": "Ba2Ti2O5", "space_group": "Imma", "property": "orbital make-up of the electronic states", "method": {"name": "r²SCAN+U (U = 1.4 eV on Ti), with Löwdin's projections of the states", "program": "our DFT code", "known_error": "In our tests on eleven compounds of Cr to Ni, VASP's U, which acts on other orbitals than our DFT code's, gave the d states 1 to 9 points more of the valence edge, in one made the lowest empty state another band's, and moved the d states' centre up by up to 0.4 eV and the anion's p down by up to 0.6 in the five where those were compared, while another choice of orbitals often changes a share by 10 to 60% of itself."}, "notes": ["Our DFT code projects the states on free atoms' orbitals, made orthogonal by Löwdin's method, and our own script averages over energy, so counts and shares are approximate.", "A shell's centre is the mean energy of the middle 80% of its filled states, over all its element's atoms, and its marks are the means around their 10% and 90% points. Its count includes its share of the bonds, so a formally empty shell has one too.", "What a shell has below the lowest energy that is counted, as in the 2s bands of N, O and F, is left out, so its count can be short.", "Energies are from the Fermi level, and states are counted down to −12 eV, or −17 for Ba 5p. A shell may have gaps between its marks, so its centre is a mean and needn't be a level. Weight in a distant band can pull a mark far out, and the centre too.", "The U lowers the filled states of the shell that it acts on and raises the empty ones, so these figures depend on its size.", "Densities of states are of both spins, and are converged to about 5%, except beside narrow peaks and in dips. Those at the Fermi level are averaged over about 0.1 eV, so beside a steep edge they take in its tail.", "The rest of the states lies in shells that aren't named, such as most elements' outer s, or in no orbital, as between the atoms. Most metals' empty p shells aren't projected on, so their neighbours' counts and shares take in part of that weight.", "The empty d shell of Ba is projected on for the shares, and not for the counts.", "The d shell of Ba is wide enough to take in part of the neighbours' states, so its weight at the Fermi level can be too high.", "These states are calculated without spin–orbit coupling, which would split Ba 5p.", "The remaining notes are on the crystal's structure and ground state.", "r²SCAN+U can choose the wrong magnetic order, or give one to a crystal that really has none.", "A U can give moments to a compound with one d electron that really has none, as it does the metal SrVO₃, and VO₂, whose ions really pair."], "caution": "The crystal's structure or ground state is in some doubt; see the notes after the results.", "values": {"filled_shells": {"Ba 5p": {"electrons_per_atom": 5.9, "centre_eV": -13.35, "lower_mark_eV": -13.7, "upper_mark_eV": -12.1}, "Ti 3d": {"electrons_per_atom": 2.2, "centre_eV": -4.17, "lower_mark_eV": -6.4, "upper_mark_eV": -0.5}, "O 2p": {"electrons_per_atom": 5.1, "centre_eV": -4.88, "lower_mark_eV": -6.4, "upper_mark_eV": -3.5}}, "states_at_the_fermi_level_per_eV_per_atom": 0.078, "mean_states_per_eV_per_atom_in_ranges_from_the_fermi_level": {"−1.5 to 0 eV": 0.15, "−0.3 to 0 eV": 0.13, "0 to 0.3 eV": 0.1, "0 to 1.5 eV": 0.39}, "shares_at_the_fermi_level_percent": {"Ti 3d": 66, "O 2p": 17, "Ba 5d": 11, "the rest": 7}, "states_at_the_fermi_level_per_eV_per_atom_of_its_element": {"Ba 5d": 0.038, "Ti 3d": 0.23, "O 2p": 0.023}}, "structure": {"cell": {"a": 5.77, "b": 16.023, "c": 5.843}, "sites": [["Ba", "8h", 0, 0.1164, 0.5033], ["Ti", "4a", 0, 0, 0], ["Ti", "4e", 0, 0.25, 0.0403], ["O", "4c", 0.25, 0.25, 0.25], ["O", "8g", 0.25, 0.0046, 0.25], ["O", "8h", 0, 0.1335, 0.9713]], "relaxed_in": "r²SCAN+U (U = 1.4 eV on Ti)", "starting_structure": "a calculated one from the Open Quantum Materials Database"}, "ground_state": {"method": "r²SCAN+U", "program": "our DFT code", "energy_above_hull_meV_per_atom": 48, "magnetic_order": "ferromagnetic"}, "notes_on_the_results": {"notes": ["Within 1.5 eV of the Fermi level the density of states, per eV and atom and averaged over about 0.1 eV, is highest (0.77) at +1.45 eV. Unaveraged, it is under 0.002, as in a gap or a very light band, from about −2.93 to −1.43 eV.", "The remaining notes are on the crystal's structure and ground state.", "The lowest calculated mixture of competing phases rests on the fitted energy of Ti, with which that metal's compounds are usually off by 0.1 eV for each of its atoms, and seldom by over 0.3. Alloys and other metal-rich compounds of Ti are left out in r²SCAN+U, and one of them might lower the mixture.", "The electrons with a U may settle in several states, and this is the lowest that a search found in this cell.", "The crystal comes out as a metal with its U, which suits insulators: a U favours moments, and an order of charges or orbitals that would open a gap can be missed."]}, "run_times": {"this_property": ["Our DFT code, r²SCAN+U single point with density of states, 2 runs (18 atoms, 7×7×7 k-mesh, 12×12×12 k-mesh for the density of states, spin-polarised): 1.8 to 5.1 min each on 16 vCPUs.", "Of these, the runs added for the analysis of the shells (methods run: r²SCAN+U) used 82 vCPU-minutes.", "Of these, the runs added for the analysis of the Fermi level (methods run: r²SCAN+U) used 29 vCPU-minutes.", "A calculation may also rest on runs that weren't added for it."]}}